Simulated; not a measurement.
{"film": "Rh", "face": "Rh(111)", "precursor": "Rh(CH2CHCH2)(CO)2", "co_reactants": ["HI", "H2"], "about": "A calculated cycle of thermal atomic layer deposition (ALD), in growth on one face of the film itself, so it says nothing of nucleation on another material. Its values are calculated, and use a measurement only where they say so. The precursor and the process may never have been tried, and volatility wasn't calculated. * marks an adsorbed species, (g) a gas and (s) a solid. Formulas show which atoms are joined, and no multiple bonds.", "caveat": "In rev-vdW-DF2's tests of this slab with Cl, CO and an adatom, a finer k-mesh than the energies' moved an energy of adsorption by up to 0.01 eV (0.6%), a wider cell (where the site was the same) by 0.04 eV (2.1%), and more held layers by 0.06 eV (3.0%), where the percentages are of those energies' mean size. The clean slab has no moment in rev-vdW-DF2, but r²SCAN+rVV10 has a magnetic state that is 3 meV an atom lower, which isn't used.", "series": ["Thermal ALD on Rh(111) with HI and then H2, in which the metal's precursor changes", "Thermal ALD on Rh(111) from Rh(CH2CHCH2)(CO)2, in which the co-reactant changes", "Thermal ALD from Rh(CH2CHCH2)(CO)2 and HI and then H2, in which the film or its face changes"], "conditions": "Rh(CH2CHCH2)(CO)2 at 10 Pa for 2 s, then HI at 100 Pa for 10 s, then H2 at 100 Pa for 10 s, each followed by 5 s in vacuum.", "method": {"slab": "The slab was cut from the crystal at rev-vdW-DF2's lattice (a = 3.811 Å), and is 6.6 Å thick, with its lowest 50% of atoms held.", "dft": "Plane-wave PAW DFT in our DFT code. Each adsorbed fragment and each step was calculated alone on a slab about 11 to 14 Å wide. Learned potentials proposed poses and paths, and rev-vdW-DF2 gave the structures and the adsorbates' harmonic vibrations. r²SCAN+rVV10, optB88-vdW and RPBE are single points on those. optB88-vdW is close kin to rev-vdW-DF2, so their agreement shows little. RPBE has no dispersion, and can leave a molecule unbound on those structures, which acts as a false barrier to its landing, so its kinetics means little for bulky precursors.", "network": "The steps were listed by rule: the loss of each ligand, the scissions of small fragments, chosen transfers of H and of ligands, and the ways to volatile products. A step outside that list may be faster. A metal complex or silane that any of our cycles doses is taken only in the pose in which it lands, even where a step makes it on the face. Some have a form that is lower by 0.2 to about 2 eV, so such a step can be far too slow. A larger ligand breaks down only by the one or two routes that a rough search with the learned potential PET-MAD found easiest, and takes H in one order. That choice matters: for one Ru precursor, adding other cycles' carbon fragments cut the growth 7 to 600 times, and the precursor's own deposition thousands of times.", "rates": "Harmonic transition-state theory, on the adsorbates' own modes less a saddle's lowest, with those under 50 cm⁻¹ raised to that, and ideal gases with their full entropy. There's no tunnelling, and equivalent paths count once. Diffusion and a molecule's landing in its adsorbed state are assumed to have no barrier. An atom joins or leaves a solid, with no barrier, as a bare adatom. On a flat face a lone one usually lies well above the solid, so the last ligand may leave more easily at a real step or island. A metal atom can also do so with one of the face's O, as at a kink, and in a further run with one halogen. Either can give etching, which may or may not be real. Where DFT's layers of a compound film's own elements, or of Al or Zn, gather into islands, atoms also pass straight between those and the solids, which can speed etching as well as growth, though a step's values are a lone adatom's. Other atoms first have to leave theirs.", "simulation": "Our own mean-field rate equations, with 15 sites a nm² and nothing fitted to measurements, ran from the clean face for up to 100 cycles. Residues can go on building up for thousands, so even a growth that isn't marked as still changing may later fall, or stop. By-products never return, one with a metal, Si or B but no C or H leaves no faster than its vapour pressure in that functional allows (where it isn't also a reactant, and the calculated solids and 100 Pa of O2 can make it up; RPBE's is often many powers of ten above the others', and can give false etching), and the face keeps its structure. In a cycle, residues stay on top and block the face, and a solid that their chemical potentials favour is only noted. The precursor was also run by itself, on the steps that all its cycles on this face share, and once more with its metal's carbides, nitrides, oxides and phosphides free to grow and one atomic layer of the film within reach. Any carbon of its own can also become graphite, with no barrier, in a third such run, and in no other. In those three its own O, and its N except on a nitride, are crowded as its other fragments are. No other solid has a surface of its own, so the model can miss the growth of an oxide that ends a real window. The cycles ended sooner only where they repeated exactly, or were very slow to integrate. Any others are marked as still changing if their deposit varied by over 5% plus 0.005 atoms a nm² in the last 30, unless they swing. A swing's mean can depend on the time steps. Bare foreign adatoms that are under 1e-20 a site name no solid, unless the face also holds islands of them, or bare carbon chains.", "crowding": "A fragment's binding weakens as in DFT's layers of it, or of one with the same two or more atoms other than H, and steeply beyond the densest, which a small cell can make too sharp for a large ligand. Any other, and NH3, is raised by the layer's spreading pressure times its van der Waals footprint, and if it's volatile by at most its binding. Any attraction in DFT's layers is left out, unless single atoms gather into islands. A gas with a calculated vapour pressure counts as volatile above 1e-4 Pa, a sharp switch that can itself start or stop the growth. Only this cycle's own layers lend their curves, so another cycle on this face may crowd the same fragment differently. A molecule that may lie on top of the layer takes almost no room, so one that evaporates slowly can pile up past a layer. A metal complex's saddle is raised as its reactants are, and any other by the mean of its two sides. There are no hydrogen bonds between unlike species, so NH3 and H2O are hindered too much. In 5678 of our rev-vdW-DF2 calculations of a fragment or a saddle in a layer of another, made after this rule was chosen, the mean rise was 0.52 eV, and 0.80 eV by this rule, whose mean error was 0.50 eV (77% of the rises' mean size). 40% of those layers were of O, CO, Cl or F, and 75% on pure metals. A full layer can jam, since a step's products need their whole size in it, which can give a false lack of growth. Growth can be very sensitive to those sizes: making one residue 7% smaller cut one cycle's a hundredfold, and giving fragments that differ only in H their own sizes, in place of one, moved some onsets by over 200 K, in several functionals alike. The model also assumes that H crowds only H, that bare metal atoms crowd only each other, that a co-reactant's own O, N, halogen, Si, B, Al or Zn species crowd only each other (but for O beside a halide or oxide precursor), and that all the rest crowd each other. In DFT's layers those groups do crowd each other. The assumption stands in for a real layer's defects and for reactions on top of it, so the groups' amounts can add up to more than a real face holds. One further run has a single group. Where a layer was calculated in two cells, and its lone fragment binds more strongly in the wider one than in the narrower, that gain is left out, as is any smaller repulsion."}, "checks_against_measurements": ["This model missed our pass mark against published processes (70% of each outcome right, and temperatures within 50 K, better than guessing their median and 75% in order). So did an earlier version, whose cases guided its changes. It ran at its own doses, on flat faces, and is fitted to no case, but wasn't built blind to any. Growth counted, self-limited or not, at any temperature that the paper tried, unless one foreign solid stayed favoured. The figures are rev-vdW-DF2's. Its new cases are too few for a pass. Of 6 processes that grew the metal, it grew it in 3, but all of those are just old cases with one more dose. In 6 that grew an oxide or a nitride, it grew no metal, but nothing else either. For 7 precursors, its temperatures of decomposition were a mean 219 K from the published ones (42% of the absolute temperature; +162 K with its sign), or 120 K (23%; +40 K) if their carbon can become graphite, against 85 K for guessing their median. Many of the published ones are only upper bounds, and one is disputed. On the old cases, which are no test of the changes, it grew the metal in 19 of the 24 that did (RPBE in 4, and rev-vdW-DF2 in 2 if every adsorbate crowds every other), and wrongly in 3 of the 11 that didn't. It was off by 78 K (16%; +58 K) in 18 lowest reported temperatures of growth, against 47 K for guessing, and by 267 K (50%; +255 K) in 8 of decomposition, or 126 K (24%; +37 K) with graphite, against 86 K. Temperatures outside 50 to 650 °C count as those ends, and without graphite 9 of the 15 precursors didn't decompose below 650 °C. Most of the processes that grew the metal burn the ligands of Ru, Rh or Ir, and none confirms the model's growth from a chloride, or of a silicide or an aluminide.", "Against the tabulated enthalpies of 26 whole reactions of 12 precursors (halides, carbonyls and RuO₄), for each molecule of precursor, the mean absolute error was 1.57 eV (47% of the mean size) in rev-vdW-DF2, 1.59 (47%) in r²SCAN+rVV10, 1.94 (57%) in optB88-vdW and 1.76 (52%) in RPBE. Every one was too far uphill in every method, so the methods' spread doesn't show this error. VASP repeated three of them in all but RPBE, and was a further 0.05 to 0.36 eV uphill (2% to 13% of the error). In rev-vdW-DF2, 93 differences between them of over 0.3 eV (5.1 on average) were 15% off, and 95% had the right sign. So rev-vdW-DF2 missed our pass mark (0.5 eV and 15%). For 3 that burn two precursors' ligands, the mean absolute error was 5.53 eV (8.9% of the mean size) in rev-vdW-DF2, 4.46 (7.1%) in r²SCAN+rVV10, 5.67 (9.1%) in optB88-vdW and 4.88 (7.8%) in RPBE. So rev-vdW-DF2 missed our pass mark (the same).", "Against 15 barriers of small molecules on Ru, Rh, Ir and NiAl, derived from measurements (three are those of functionals that match molecular beams, one of them RPBE), the mean absolute error was 0.41 eV (46% of the mean size) in rev-vdW-DF2, 0.50 (55%) in r²SCAN+rVV10, 0.35 (39%) in optB88-vdW and 0.16 (18%) in RPBE. On average rev-vdW-DF2 put the 7 from the gas 0.56 eV (77%) too low, the 5 splittings on the surface 0.29 eV (31%) too low and the 3 recombinations 0.28 eV (22%) too high. In rev-vdW-DF2, 29 differences between them of over 0.2 eV (0.87 on average) were 58% off, and 86% had the right sign. So rev-vdW-DF2 missed our pass mark (0.2 eV and 25%, with differences under 50% off and 85% right in sign). RPBE met it. Trends between faces are barely tested. No measured case had a halogen, a precursor or a large ligand, or was on Mo or a silicide.", "Against 9 binding energies of H, O and small molecules on Ru, Rh and Ir, derived from measurements, the mean absolute error was 0.33 eV (29% of the mean size) in rev-vdW-DF2, 0.49 (43%) in r²SCAN+rVV10, 0.33 (29%) in optB88-vdW and 0.29 (25%) in RPBE. In rev-vdW-DF2, all of them were too strong. RPBE's error is mostly that of NH₃ and two alkanes, which it binds too weakly or not at all. In rev-vdW-DF2, 7 differences between them of over 0.2 eV (0.61 on average) were 25% off, and 100% had the right sign. So rev-vdW-DF2 missed our pass mark (0.2 eV and 25%, with differences under 50% off and 85% right in sign). Trends between faces are barely tested. No measured case had a halogen, a precursor or a large ligand, or was on Mo or a compound."], "this_network": {"fragments": 54, "steps": {"with a saddle": 80, "with no saddle on their lowest proposed path": 1, "dropped, since a fragment of theirs falls apart by itself": 1}, "layers": 12}, "how_steps_are_given": "Each functional's list is the reaction energy and the barrier (electronic, in eV), and log10 of the rate constant per second at 200, 300 and 400 °C. All are for the bare face, and count from reactants that lie apart, so crowding changes them. A rate is the constant times each reactant's coverage, and a landing's is for one site at its dose's pressure. The bonds and the prefactor are rev-vdW-DF2's, and the prefactor goes with the electronic barrier at 300 °C. The lists of fastest steps rank only scissions, chosen transfers and desorption, and not additions or most other reverse steps, which may be faster.", "cycle": {"simulation": "rev-vdW-DF2's at 200 °C", "outcome": "self-limited growth", "its last cycle's balance for each Rh atom, to two figures, without traces but with side reactions, which an endless supply of gas can make huge": "Rh(CH2CHCH2)(CO)2(g) + 1200 HI(g) → Rh(s) + 0.46 CH3CHCH2(g) + 0.084 C2H2(g) + 2 CO(g) + 580 H2(g) + 590 I2(g) + 1.4 CH4(g)", "doubt": "For its gases to leave at 200 °C, the model's crowding has to weaken their binding: I2's by at least 2.9 eV. On a real face they may stay, or react in another way.", "route": "One closed route along that cycle's net flows, for one unit of Rh. Others run beside it, so its net reaction needn't be the balance. On balance this route takes up no HI.", "net": {"reaction": "Rh(CH2CHCH2)(CO)2(g) + 1/2 H2(g) → Rh(s) + CH3CHCH2(g) + 2 CO(g)", "electronic energy, and free energy at 200, 300 and 400 °C with each gas at 1 bar, in eV": {"rev-vdW-DF2": [0.66, -0.41, -0.63, -0.84], "r²SCAN+rVV10": [0.69, -0.37, -0.59, -0.81], "optB88-vdW": [0.62, -0.44, -0.66, -0.88], "RPBE": [0.76, -0.31, -0.53, -0.74]}, "agreement": "The functionals agree on the sign at 300 °C, where they differ by up to 0.13 eV, or 22% of its mean size.", "by_other_methods": {"about": "Enthalpy at 298 K, partly from measurement. The gases and the solid's free atoms are in each method, in Gaussians, with rev-vdW-DF2's vibrations. The atoms condense by their elements' measured enthalpies of sublimation (CRC Handbook, 2000), and a compound forms from its elements in rev-vdW-DF2. It has no spin–orbit coupling, whose lowering of a heavy atom would put deposition further downhill. No rate or simulation uses it. Against the tabulated enthalpies of 12 reductions of gaseous halides and oxides by H₂, the mean absolute error was 0.46 eV (20% of the mean size) in ωB97M-V, 0.55 (23%) in ωB97M(2) and 0.35 (15%) in CCSD(T). So ωB97M-V missed our pass mark (0.5 eV and 15%). On the 26 reactions by which the slabs' methods were checked, the mean absolute error was 0.72 eV (21% of the mean size) in ωB97M-V, 0.85 (25%) in ωB97M(2) and 0.32 (9.4%) in CCSD(T). On the 3 that burn ligands, the mean absolute error was 1.68 eV (2.7% of the mean size) in ωB97M-V, 1.68 (2.7%) in ωB97M(2) and 0.32 (2.1%) in CCSD(T) (on the 1 that gave a value). No scored case had Rh or Ir.", "enthalpy_at_25_°C_eV": {"CCSD(T)": -0.06, "ωB97M-V": -0.48, "ωB97M(2)": 0.17}}}, "doses": [{"dose": "Rh(CH2CHCH2)(CO)2", "sum": "Rh(CH2CHCH2)(CO)2(g) → Rh(s) + CCHC* + 2 CO(g) + 2 H2(g)", "steps": [{"step": "Rh(CH2CHCH2)(CO)2(g) → Rh(CH2CHCH2)(CO)2*", "rev-vdW-DF2": [-3.27, 0.0, 3.8, 3.7, 3.7], "r²SCAN+rVV10": [-3.78, 0.0, 3.8, 3.7, 3.7], "optB88-vdW": [-3.25, 0.0, 3.8, 3.7, 3.7], "RPBE": [-1.63, 0.0, 3.8, 3.7, 3.7]}, {"step": "Rh(CH2CHCH2)(CO)2* → Rh(CH2CHCH)(CO)2* + H*", "rev-vdW-DF2": [-0.18, 0.69, 6.8, 7.7, 8.4], "r²SCAN+rVV10": [-0.32, 0.57, 8.0, 8.7, 9.3], "optB88-vdW": [-0.02, 0.89, 4.6, 5.9, 6.8], "RPBE": [0.27, 1.21, 1.2, 3.1, 4.5], "bonds_at_the_saddle": "C–H 1.56 Å", "log10_prefactor": 13.8}, {"step": "Rh(CH2CHCH)(CO)2* → Rh(CO)2* + CH2CHCH*", "note": "Its top is the highest of several saddles.", "rev-vdW-DF2": [0.06, 7.0, 8.2, 9.0], "r²SCAN+rVV10": [0.01, 0.66, 6.9, 8.0, 8.8], "optB88-vdW": [0.12, 0.65, 6.9, 8.1, 8.9], "RPBE": [0.15, 0.61, 7.3, 8.4, 9.2], "bonds_at_the_saddle": "Rh–C 3.49 Å", "log10_prefactor": 13.8}, {"step": "Rh(CO)2* → Rh(CO)* + CO*", "rev-vdW-DF2": [0.16, 0.29, 10.0, 10.6, 11.0], "r²SCAN+rVV10": [0.25, 0.35, 9.4, 10.1, 10.5], "optB88-vdW": [0.13, 0.24, 10.6, 11.0, 11.4], "RPBE": [0.0, 0.12, 11.8, 12.0, 12.2], "bonds_at_the_saddle": "Rh–O 3.14 Å", "log10_prefactor": 13.1}, {"step": "CH2CHCH* → CH2CHC* + H*", "rev-vdW-DF2": [-0.22, 0.32, 10.7, 11.1, 11.4], "r²SCAN+rVV10": [-0.28, 0.3, 10.9, 11.3, 11.5], "optB88-vdW": [-0.15, 0.4, 9.9, 10.4, 10.8], "RPBE": [-0.17, 0.38, 10.1, 10.6, 11.0], "bonds_at_the_saddle": "C–H 1.57 Å", "log10_prefactor": 13.9}, {"step": "CH2CHC* → CHCHC* + H*", "rev-vdW-DF2": [0.02, 0.55, 8.4, 9.2, 9.8], "r²SCAN+rVV10": [-0.09, 0.49, 9.1, 9.8, 10.3], "optB88-vdW": [0.13, 0.66, 7.2, 8.2, 9.0], "RPBE": [0.15, 0.68, 7.0, 8.1, 8.9], "bonds_at_the_saddle": "C–H 1.58 Å", "log10_prefactor": 14.1}, {"step": "CHCHC* → CCHC* + H*", "rev-vdW-DF2": [0.23, 0.75, 6.4, 7.6, 8.4], "r²SCAN+rVV10": [0.19, 0.75, 6.4, 7.6, 8.4], "optB88-vdW": [0.32, 0.84, 5.5, 6.8, 7.8], "RPBE": [0.29, 0.81, 5.8, 7.1, 8.0], "bonds_at_the_saddle": "C–H 1.63 Å", "log10_prefactor": 14.2}, {"step": "Rh(CO)* → Rh* + CO*", "rev-vdW-DF2": [0.14, 0.35, 9.2, 9.9, 10.3], "r²SCAN+rVV10": [0.17, 0.31, 9.6, 10.2, 10.6], "optB88-vdW": [0.18, 0.34, 9.3, 9.9, 10.4], "RPBE": [0.25, 0.42, 8.5, 9.3, 9.8], "bonds_at_the_saddle": "Rh–C 2.54 Å", "log10_prefactor": 12.9}, {"step": "CO* → CO(g)", "times": "2", "rev-vdW-DF2": [2.1, 2.1, -5.7, -1.9, 0.7], "r²SCAN+rVV10": [2.3, 2.3, -7.8, -3.7, -0.8], "optB88-vdW": [2.0, 2.0, -4.6, -1.0, 1.5], "RPBE": [1.58, 1.58, -0.2, 2.7, 4.6], "log10_prefactor": 16.6}, {"step": "2 H* → H2*, with no saddle by assumption", "times": "2", "note": "Many starts of H2* fell apart as they relaxed on the learned potential PET-MAD, so the simulation lets it split and rejoin with no saddle, beside any path that has one. DFT didn't test that.", "reaction_energy_eV": {"rev-vdW-DF2": 0.57, "r²SCAN+rVV10": 0.62, "optB88-vdW": 0.53, "RPBE": 0.53}}, {"step": "H2* → H2(g)", "times": "2", "rev-vdW-DF2": [0.47, 0.47, 9.4, 10.2, 10.7], "r²SCAN+rVV10": [0.65, 0.65, 7.4, 8.6, 9.3], "optB88-vdW": [0.39, 0.39, 10.3, 10.9, 11.3], "RPBE": [0.22, 0.22, 12.0, 12.3, 12.6], "log10_prefactor": 14.3}, {"step": "Rh* → Rh(s)", "reaction_energy_eV": {"rev-vdW-DF2": -1.55, "r²SCAN+rVV10": -1.62, "optB88-vdW": -1.47, "RPBE": -1.36}}]}, {"dose": "H2", "sum": "CCHC* + 5/2 H2(g) → CH3CHCH2(g)", "steps": [{"step": "H2(g) → H2*", "times": "5/2", "rev-vdW-DF2": [-0.47, 0.0, 5.8, 5.7, 5.7], "r²SCAN+rVV10": [-0.65, 0.0, 5.8, 5.7, 5.7], "optB88-vdW": [-0.39, 0.0, 5.8, 5.7, 5.7], "RPBE": [-0.22, 0.0, 5.8, 5.7, 5.7]}, {"step": "H2* → 2 H*, with no saddle by assumption", "times": "5/2", "note": "Many starts of H2* fell apart as they relaxed on the learned potential PET-MAD, so the simulation lets it split and rejoin with no saddle, beside any path that has one. DFT didn't test that.", "reaction_energy_eV": {"rev-vdW-DF2": -0.57, "r²SCAN+rVV10": -0.62, "optB88-vdW": -0.53, "RPBE": -0.53}}, {"step": "CCHC* + H* → CHCHC*", "rev-vdW-DF2": [-0.23, 0.52, 7.6, 8.6, 9.3], "r²SCAN+rVV10": [-0.19, 0.57, 7.2, 8.2, 9.0], "optB88-vdW": [-0.32, 0.52, 7.6, 8.6, 9.3], "RPBE": [-0.29, 0.52, 7.6, 8.6, 9.3], "bonds_at_the_saddle": "C–H 1.63 Å", "log10_prefactor": 13.2}, {"step": "CHCHC* + H* → CH2CHC*", "rev-vdW-DF2": [-0.02, 0.53, 7.3, 8.4, 9.1], "r²SCAN+rVV10": [0.09, 0.58, 6.8, 8.0, 8.8], "optB88-vdW": [-0.13, 0.54, 7.3, 8.3, 9.1], "RPBE": [-0.15, 0.53, 7.4, 8.4, 9.1], "bonds_at_the_saddle": "C–H 1.58 Å", "log10_prefactor": 13.1}, {"step": "CH2CHC* + H* → CH2CHCH*", "rev-vdW-DF2": [0.22, 0.54, 7.4, 8.4, 9.2], "r²SCAN+rVV10": [0.28, 0.59, 7.0, 8.1, 8.9], "optB88-vdW": [0.15, 0.55, 7.4, 8.4, 9.2], "RPBE": [0.17, 0.55, 7.4, 8.4, 9.2], "bonds_at_the_saddle": "C–H 1.57 Å", "log10_prefactor": 13.2}, {"step": "CH2CHCH* + H* → CH2CHCH2*", "rev-vdW-DF2": [-0.06, 0.48, 7.8, 8.8, 9.4], "r²SCAN+rVV10": [0.0, 0.51, 7.5, 8.5, 9.2], "optB88-vdW": [-0.17, 0.48, 7.8, 8.7, 9.4], "RPBE": [-0.19, 0.49, 7.7, 8.6, 9.3], "bonds_at_the_saddle": "C–H 1.60 Å", "log10_prefactor": 13.0}, {"step": "CH2CHCH2* + H* → CH3CHCH2*", "rev-vdW-DF2": [0.39, 0.74, 5.0, 6.4, 7.4], "r²SCAN+rVV10": [0.47, 0.8, 4.3, 5.8, 6.9], "optB88-vdW": [0.31, 0.75, 4.8, 6.3, 7.3], "RPBE": [0.19, 0.69, 5.4, 6.8, 7.7], "bonds_at_the_saddle": "C–H 1.34 Å", "log10_prefactor": 12.9}, {"step": "CH3CHCH2* → CH3CHCH2(g)", "rev-vdW-DF2": [1.27, 1.27, 4.0, 6.2, 7.7], "r²SCAN+rVV10": [1.54, 1.54, 1.1, 3.8, 5.7], "optB88-vdW": [1.26, 1.26, 4.1, 6.3, 7.8], "RPBE": [0.29, 0.29, 13.0, 13.1, 13.1], "log10_prefactor": 17.4}]}]}, "competing_reactions": {"fastest_steps_of_each_reactant_and_ligand": {"Rh(CH2CHCH2)(CO)2*": [{"step": "Rh(CH2CHCH2)(CO)2* → Rh(CH2CHCH2)(CO)* + CO*", "rev-vdW-DF2": [-0.11, 0.25, 10.7, 11.1, 11.5], "r²SCAN+rVV10": [-0.1, 0.24, 10.8, 11.3, 11.6], "optB88-vdW": [-0.07, 0.26, 10.6, 11.1, 11.4], "RPBE": [-0.14, 0.22, 11.1, 11.5, 11.7], "bonds_at_the_saddle": "Rh–C 2.76 Å", "log10_prefactor": 13.4}, {"step": "Rh(CH2CHCH2)(CO)2* → Rh(CO)2* + CH2CHCH2*", "note": "Its top is the highest of several saddles.", "rev-vdW-DF2": [-0.18, 0.53, 7.6, 8.4, 9.0], "r²SCAN+rVV10": [-0.3, 0.5, 7.9, 8.7, 9.2], "optB88-vdW": [-0.08, 0.61, 6.8, 7.8, 8.4], "RPBE": [0.23, 0.93, 3.4, 4.9, 6.0], "bonds_at_the_saddle": "Rh–C 2.20 Å", "log10_prefactor": 13.1}, {"step": "Rh(CH2CHCH2)(CO)2* → Rh(CH2CHCH)(CO)2* + H*", "values": "as above"}, {"step": "Rh(CH2CHCH2)(CO)2* → Rh(CH2CHCH2)(CO)2(g)", "rev-vdW-DF2": [3.27, 3.27, -15.7, -9.8, -5.7], "r²SCAN+rVV10": [3.78, 3.78, -21.2, -14.3, -9.5], "optB88-vdW": [3.25, 3.25, -15.5, -9.7, -5.5], "RPBE": [1.63, 1.63, 1.7, 4.6, 6.6], "log10_prefactor": 18.9}], "HI*": [{"step": "HI* → H* + I*", "note": "Its lowest proposed path had no saddle. Any further barrier is the height of a pose on that path over the lowest one.", "rev-vdW-DF2": [-2.03, 0.0, 13.0, 13.1, 13.1], "r²SCAN+rVV10": [-2.27, 0.0, 13.0, 13.1, 13.1], "optB88-vdW": [-1.93, 0.0, 13.0, 13.1, 13.1], "RPBE": [-1.83, 0.0, 13.0, 13.1, 13.1], "log10_prefactor": 13.1}, {"step": "HI* + O* → OH* + I*", "rev-vdW-DF2": [-1.74, 0.0, 13.0, 12.8, 12.7], "r²SCAN+rVV10": [-1.98, 0.0, 13.0, 13.0, 12.9], "optB88-vdW": [-1.67, 0.0, 12.4, 12.4, 12.3], "RPBE": [-1.54, 0.11, 11.1, 11.3, 11.4], "bonds_at_the_saddle": "I–H 1.71 Å, H–O 1.87 Å", "log10_prefactor": 12.8}, {"step": "HI* → HI(g)", "rev-vdW-DF2": [0.76, 0.76, 6.8, 8.0, 8.9], "r²SCAN+rVV10": [0.9, 0.9, 5.3, 6.9, 7.9], "optB88-vdW": [0.77, 0.77, 6.7, 8.0, 8.9], "RPBE": [0.15, 0.15, 13.0, 13.1, 13.1], "log10_prefactor": 14.7}], "H2*": [{"step": "H2* → 2 H*", "rev-vdW-DF2": [-0.57, 0.02, 13.0, 13.1, 13.1], "r²SCAN+rVV10": [-0.62, 0.01, 13.0, 13.1, 13.1], "optB88-vdW": [-0.53, 0.04, 13.0, 13.1, 13.1], "RPBE": [-0.53, 0.03, 13.0, 13.1, 13.1], "bonds_at_the_saddle": "H–H 1.17 Å", "log10_prefactor": 13.3}, {"step": "H2* → H2(g)", "values": "as above"}], "CH2CHCH2*": [{"step": "CH2CHCH2* → CH2CHCH* + H*", "rev-vdW-DF2": [0.06, 0.53, 8.2, 9.0, 9.5], "r²SCAN+rVV10": [0.0, 0.5, 8.6, 9.3, 9.8], "optB88-vdW": [0.17, 0.66, 6.9, 7.9, 8.6], "RPBE": [0.19, 0.68, 6.7, 7.7, 8.4], "bonds_at_the_saddle": "C–H 1.60 Å", "log10_prefactor": 13.7}], "CO*": [{"step": "CO* → CO(g)", "values": "as above"}, {"step": "CO* → C* + O*", "rev-vdW-DF2": [0.96, 2.8, -16.9, -11.8, -8.2], "r²SCAN+rVV10": [0.79, 2.83, -17.2, -12.1, -8.4], "optB88-vdW": [1.0, 2.84, -17.4, -12.2, -8.5], "RPBE": [1.24, 3.04, -19.5, -13.9, -10.0], "bonds_at_the_saddle": "C–O 1.86 Å", "log10_prefactor": 12.8}]}, "the_precursor_alone": {"about": "One dose and purge of the precursor on the clean face at 400 °C, in rev-vdW-DF2's simulation.", "gases_given_off_less_taken_up_per_nm2": {"CO(g)": 610, "C2H2(g)": 450, "H2(g)": 310, "Rh(CH2CHCH2)(CO)2(g)": -300, "CH3CHCH2(g)": 0.23}, "left_on_each_nm2": {"CCHC*": 3.6, "C2*": 0.52, "C*": 0.12}, "one_of_its_routes": "Rh(CH2CHCH2)(CO)2(g) → Rh(s) + 3/2 C2H2(g) + 2 CO(g) + H2(g)", "steps": [{"step": "Rh(CH2CHCH2)(CO)2(g) → Rh(CH2CHCH2)(CO)2*", "values": "as above"}, {"step": "Rh(CH2CHCH2)(CO)2* → Rh(CH2CHCH2)(CO)* + CO*", "values": "as above"}, {"step": "Rh(CH2CHCH2)(CO)* → Rh(CH2CHCH2)* + CO*", "rev-vdW-DF2": [0.08, 0.19, 10.6, 11.0, 11.2], "r²SCAN+rVV10": [0.12, 0.2, 10.5, 10.9, 11.1], "optB88-vdW": [0.13, 0.2, 10.5, 10.9, 11.1], "RPBE": [0.06, 0.21, 10.4, 10.8, 11.1], "bonds_at_the_saddle": "Rh–O 3.15 Å", "log10_prefactor": 12.6}, {"step": "Rh(CH2CHCH2)* → Rh* + CH2CHCH2*", "rev-vdW-DF2": [0.16, 0.38, 8.5, 9.1, 9.5], "r²SCAN+rVV10": [0.1, 0.34, 9.0, 9.5, 9.8], "optB88-vdW": [0.17, 0.41, 8.1, 8.8, 9.2], "RPBE": [0.56, 0.82, 3.8, 5.2, 6.2], "bonds_at_the_saddle": "Rh–C 2.18 Å", "log10_prefactor": 12.4}, {"step": "CH2CHCH2* → CH2CHCH* + H*", "values": "as above"}, {"step": "CH2CHCH* → CH2CHC* + H*", "values": "as above"}, {"step": "CH2CHC* → CHCHC* + H*", "values": "as above"}, {"step": "CHCHC* → CCHC* + H*", "values": "as above"}, {"step": "CCHC* → CHC* + C*", "rev-vdW-DF2": [-0.02, 1.13, 2.1, 4.2, 5.6], "r²SCAN+rVV10": [-0.18, 1.13, 2.2, 4.2, 5.6], "optB88-vdW": [0.04, 1.13, 2.2, 4.2, 5.6], "RPBE": [0.07, 1.18, 1.6, 3.7, 5.2], "bonds_at_the_saddle": "C–C 2.15 Å", "log10_prefactor": 14.1}, {"step": "CHC* + H* → C2H2*", "rev-vdW-DF2": [-0.27, 0.7, 6.0, 7.3, 8.3], "r²SCAN+rVV10": [-0.17, 0.75, 5.4, 6.8, 7.8], "optB88-vdW": [-0.4, 0.7, 6.0, 7.3, 8.3], "RPBE": [-0.39, 0.7, 6.0, 7.3, 8.2], "bonds_at_the_saddle": "C–H 1.61 Å", "log10_prefactor": 13.5}, {"step": "CO* → CO(g)", "times": "2", "values": "as above"}, {"step": "C* + H* → CH*", "rev-vdW-DF2": [-0.28, 0.74, 5.5, 6.9, 7.8], "r²SCAN+rVV10": [-0.17, 0.82, 4.7, 6.2, 7.3], "optB88-vdW": [-0.35, 0.74, 5.5, 6.9, 7.9], "RPBE": [-0.37, 0.73, 5.6, 7.0, 8.0], "bonds_at_the_saddle": "C–H 1.61 Å", "log10_prefactor": 13.4}, {"step": "2 CH* → C2H2*", "times": "1/2", "rev-vdW-DF2": [0.46, 1.14, 0.6, 2.8, 4.3], "r²SCAN+rVV10": [0.57, 1.21, -0.1, 2.1, 3.7], "optB88-vdW": [0.4, 1.13, 0.7, 2.9, 4.4], "RPBE": [0.4, 1.13, 0.8, 2.9, 4.4], "bonds_at_the_saddle": "C–C 2.31 Å", "log10_prefactor": 12.8}, {"step": "C2H2* → C2H2(g)", "times": "3/2", "rev-vdW-DF2": [2.86, 2.86, -13.0, -7.8, -4.2], "r²SCAN+rVV10": [3.15, 3.15, -16.1, -10.4, -6.4], "optB88-vdW": [2.71, 2.71, -11.5, -6.6, -3.1], "RPBE": [2.1, 2.1, -5.0, -1.2, 1.5], "log10_prefactor": 17.3}, {"step": "2 H* → H2*, with no saddle by assumption", "values": "as above"}, {"step": "H2* → H2(g)", "values": "as above"}, {"step": "Rh* → Rh(s)", "values": "as above"}]}, "by_thermodynamics": {"about": "Each reactant's most favourable overall reaction by itself or with the film, whatever its rate, among the calculated solids and this network's gases, by rev-vdW-DF2's free energy at 300 °C.", "Rh(CH2CHCH2)(CO)2": {"reaction": "Rh(CH2CHCH2)(CO)2(g) → Rh(s) + 11/4 C(s) + CO2(g) + 5/4 CH4(g)", "electronic energy, and free energy at 200, 300 and 400 °C with each gas at 1 bar, in eV": {"rev-vdW-DF2": [-2.98, -3.39, -3.47, -3.55], "r²SCAN+rVV10": [-3.1, -3.51, -3.59, -3.67], "optB88-vdW": [-2.92, -3.33, -3.41, -3.49], "RPBE": [-2.18, -2.58, -2.67, -2.74]}, "agreement": "The functionals agree on the sign at 300 °C, where they differ by up to 0.92 eV, or 28% of its mean size."}, "HI": {"reaction": "1/3 Rh(s) + HI(g) → 1/3 RhI3(s) + 1/2 H2(g)", "electronic energy, and free energy at 200, 300 and 400 °C with each gas at 1 bar, in eV": {"rev-vdW-DF2": [-0.74, -0.26, -0.17, -0.08], "r²SCAN+rVV10": [-0.83, -0.35, -0.25, -0.16], "optB88-vdW": [-0.85, -0.37, -0.28, -0.19], "RPBE": [-0.3, 0.19, 0.28, 0.37]}, "agreement": "The functionals disagree on the sign at 300 °C, where they differ by up to 0.56 eV, or 229% of its mean size."}, "H2": "none"}, "decomposition_in_the_gas": {"method": "Single points in Gaussian bases in our DFT code, on PBE0-D3(BJ) structures, for the single steps that a search with the learned potential OrbMol-v2 found likeliest. Saddles have transition-state theory's rates, and bonds that break without one a ceiling, from rejoining at every collision. The rates are for 10 Pa of the vapour in 100 Pa of N2, and are forward ones alone, so less is lost where the products rejoin. Surfaces, chains and routes of several steps aren't counted, and can be far faster. Against 5 measured rates of silanes' and aluminium alkyls' eliminations at high pressure, the rates were off by a mean factor of 18.1 in ωB97M-V, 19.8 in PBE0-D3(BJ) and 86.0 in r²SCAN-D4. As free-energy barriers, in ωB97M-V, 8 differences between them of over 0.2 eV (0.68 on average) were 29% off, and 100% had the right sign. So ωB97M-V missed our pass mark (tenfold, with differences under 50% off and 85% right in sign). No transition metal's rate was checked, nor the slowing at low pressure. These rates aren't in the simulation.", "Rh(CH2CHCH2)(CO)2": {"fastest_at_400_°C": "Rh(CH2CHCH2)(CO)2 → Rh(CH2CHCH2)(CO) + CO", "log10 of a ceiling on the calculated channels' forward rate per second at 200, 300 and 400 °C": {"ωB97M-V": [-1.3, 1.8, 3.7], "PBE0-D3(BJ)": [-3.8, 0.0, 2.5], "r²SCAN-D4": [-5.3, -1.3, 1.5], "ωB97M(2)": [-3.3, 0.4, 2.8], "CCSD(T)": [-2.2, 1.2, 3.3]}}, "HI": {"fastest_at_400_°C": "HI → H + I", "log10 of a ceiling on the calculated channels' forward rate per second at 200, 300 and 400 °C": {"ωB97M-V": [-24.1, -18.8, -15.0], "PBE0-D3(BJ)": [-24.3, -18.9, -15.1], "r²SCAN-D4": [-24.6, -19.2, -15.3], "ωB97M(2)": [-24.9, -19.4, -15.6], "CCSD(T)": [-25.1, -19.6, -15.7]}}, "H2": {"fastest_at_400_°C": "H2 → 2 H", "log10 of a ceiling on the calculated channels' forward rate per second at 200, 300 and 400 °C": {"ωB97M-V": [-39.8, -31.6, -25.8], "PBE0-D3(BJ)": [-38.0, -30.1, -24.5], "r²SCAN-D4": [-39.4, -31.3, -25.6], "ωB97M(2)": [-39.8, -31.6, -25.8], "CCSD(T)": [-40.2, -31.9, -26.1]}}}}, "simulated_growth": {"about": "Simulated every 25 °C. Growth is the metal's atoms a nm² in the last cycle, and counts from 0.15. It's unlimited, as in chemical vapour deposition, if it's over 30 or if a dose of the precursor by itself still deposits over a quarter as much after 200 to 1,900 s of it, on the shared steps, which lack any traps or routes that this cycle's add. That deposit may then still be changing, by tenfold or more. What one reactant deposits otherwise is named at about that share, and etching is a net loss of the metal. Such rates assume an endless supply of gas. Self-limited growth needn't be saturated, since the cycle may clear the residues that stop a reactant by itself. A window is where growth is self-limited, the metal's share of the deposit is within 9 at.% of the film's, the precursor doesn't go on depositing with its residues, and no foreign solid is named. One is named only if it's favoured at the end of every dose (in unlimited growth, of the precursor's), among the elements and the incomplete set of compounds, nearly all binary, that were calculated. The face also has to hold over one atom a nm² of each of its foreign elements, even if only in whole ligands, so a solid may be favoured within a window too. Of several, the one that gains most for each of its atoms is named, though another may be more stable. All four functionals put every checked deposition from a halide, a carbonyl or RuO4 too far uphill, by about half of its enthalpy's mean size, so a lack of growth, or etching, may be false even where they agree.", "doubt": "The precursor's carbon has no sink in the model's main runs, so any that stays shuts the face, and limits the growth by assumption. A lack of deposition by the precursor alone, or a window's upper end, is therefore no sign that it's stable. In the other limit, if its carbon can also become graphite with no barrier, which may be too easy, the precursor alone first goes on depositing at 200 °C in rev-vdW-DF2. Only bare C atoms and chains become graphite, so any other fragments can jam the face, and delay that by over 100 K.", "rev-vdW-DF2": {"°C": [100, 150, 200, 250, 300, 350, 400], "Rh in a cycle": [0.35, 3.3, 3.9, 5.2, 17, 81, 300], "Rh from the precursor alone, with no sink for its carbon": [0, 0, 0.053, 1.2, 13, 77, 300], "Rh from the precursor alone, if its residues can form solids, and its carbon graphite, with no barrier": [0, 0, 4.1, 6.1, 40, 430, 3400], "C left in broken ligands by its first dose": [7.2, 12, 12, 12, 12, 12, 12], "at_75_°C_where_the_cycles_give_no_growth": {"left_on_each_nm2": {"CO*": 12, "I*": 7.0, "H*": 0.99}, "most_limiting_step": "CO* → CO(g), in the dose and purge of Rh(CH2CHCH2)(CO)2. Its barrier on the bare face is 2.10 eV. Made ten times faster both ways, it raises the growth a few cycles later from 0.04 to 0.24, the most of 11 tried that pile up no residue. Over the last 20 of 200 more cycles the mean growth is 0.24 with that haste, and 0.04 without."}}, "r²SCAN+rVV10": {"outcomes": {"50 °C": "no growth of Rh, with solid RhI3 favoured", "75 to 100 °C": "no growth of Rh", "125 to 250 °C": "self-limited growth", "275 to 650 °C": "unlimited growth, with solid C favoured"}, "°C": [100, 150, 200, 250, 300, 350, 400], "Rh in a cycle": [0.044, 1.4, 4.2, 4.6, 10, 51, 220], "Rh from the precursor alone, with no sink for its carbon": [0.009, 0, 0.043, 0.53, 6.2, 46, 220], "Rh from the precursor alone, if its residues can form solids, and its carbon graphite, with no barrier": [0.009, 0, 0.085, 5.0, 18, 170, 1400], "C left in broken ligands by its first dose": [7.1, 7.9, 12, 12, 12, 12, 12], "at_100_°C_where_the_cycles_give_no_growth": {"left_on_each_nm2": {"CO*": 12, "H*": 7.6, "I*": 7.0}, "most_limiting_step": "CO* → CO(g), in the dose and purge of Rh(CH2CHCH2)(CO)2. Its barrier on the bare face is 2.30 eV. Made ten times faster both ways, it raises the growth a few cycles later from 0.044 to 0.24, the most of 11 tried that pile up no residue. Over the last 20 of 200 more cycles the mean growth is 0.24 with that haste, and 0.044 without."}}, "optB88-vdW": {"outcomes": {"50 °C": "no growth of Rh, with solid RhI3 favoured", "75 to 100 °C": "self-limited growth", "125 to 150 °C": "self-limited growth, with solid C favoured", "175 to 225 °C": "self-limited growth", "250 to 650 °C": "unlimited growth, with solid C favoured"}, "°C": [100, 150, 200, 250, 300, 350, 400], "Rh in a cycle": [0.94, 3.6, 4.2, 8.7, 73, 610, 3100], "Rh from the precursor alone, with no sink for its carbon": [0, 0.0088, 0.18, 4.6, 69, 610, 3100], "Rh from the precursor alone, if its residues can form solids, and its carbon graphite, with no barrier": [0, 0.0099, 4.2, 9.3, 90, 940, 6900], "C left in broken ligands by its first dose": [7.5, 12, 12, 12, 12, 12, 12], "at_50_°C_where_the_cycles_give_no_growth": {"left_on_each_nm2": {"CO*": 12, "I*": 7.0, "H*": 0.26}, "most_limiting_step": "CO* → CO(g), in the dose and purge of Rh(CH2CHCH2)(CO)2. Its barrier on the bare face is 2.00 eV. Made ten times faster both ways, it raises the growth a few cycles later from 0.029 to 0.16, the most of 10 tried that pile up no residue. Over the last 20 of 200 more cycles the mean growth is 0.16 with that haste, and 0.029 without."}}, "RPBE": {"outcomes": {"50 °C": "no growth of Rh", "75 to 200 °C": "self-limited growth, with solid C favoured", "225 to 650 °C": "unlimited growth, with solid C favoured"}, "°C": [100, 150, 200, 250, 300, 350, 400], "Rh in a cycle": [1.9, 3.0, 3.9, 12, 67, 180, 360], "Rh from the precursor alone, with no sink for its carbon": [0, 0.015, 0.54, 9.2, 64, 180, 360], "Rh from the precursor alone, if its residues can form solids, and its carbon graphite, with no barrier": [0, 0.043, 4.3, 22, 390, 9000, 140000], "C left in broken ligands by its first dose": [8.1, 10, 10, 9.8, 8.8, 7.5, 6.5], "at_50_°C_where_the_cycles_give_no_growth": {"left_on_each_nm2": {"CO*": 7.4, "I*": 4.9}, "most_limiting_step": "CO* → CO(g), in the dose and purge of Rh(CH2CHCH2)(CO)2. Its barrier on the bare face is 1.58 eV. Made ten times faster both ways, it raises the growth a few cycles later from 0.076 to 0.39, the most of 10 tried that pile up no residue. Over the last 20 of 200 more cycles the mean growth is 0.39 with that haste, and 0.076 without."}}, "rev-vdW-DF2, if every adsorbate crowds every other": {"50 to 125 °C": "no growth of Rh", "150 to 175 °C": "self-limited growth, with solid C favoured", "200 °C": "self-limited growth", "225 to 650 °C": "unlimited growth, with solid C favoured"}, "rev-vdW-DF2, if a metal atom can join or leave the film with one halogen, as at a kink": {"50 to 75 °C": "no growth of Rh", "100 to 125 °C": "self-limited growth", "150 °C": "self-limited growth, with solid C favoured", "175 to 250 °C": "self-limited growth", "275 to 650 °C": "unlimited growth, with solid C favoured"}}, "one_simulated_cycle": {"about": "Cycle 100 of rev-vdW-DF2's simulation at 200 °C, on each nm². Only the largest amounts are given.", "doses": [{"dose": "Rh(CH2CHCH2)(CO)2", "gases_given_off_less_taken_up": {"CO(g)": 7.9, "H2(g)": 7.3, "Rh(CH2CHCH2)(CO)2(g)": -3.9, "C2H2(g)": 0.33}, "left_after_its_purge": {"I*": 5.6, "CCHC*": 3.9, "CH3C*": 0.091}}, {"dose": "HI", "gases_given_off_less_taken_up": {"HI(g)": -4600, "H2(g)": 2300, "I2(g)": 2300}, "left_after_its_purge": {"I*": 7.0, "CCHC*": 3.7, "CH3C*": 0.29, "CH*": 0.19, "CHCHC*": 0.06}}, {"dose": "H2", "gases_given_off_less_taken_up": {"H2(g)": -15, "CH4(g)": 5.7, "CH3CHCH2(g)": 1.8, "HI(g)": 1.4}, "left_after_its_purge": {"I*": 5.6, "C*": 0.93}}]}, "simulated_window_up_to_400_°C": {"rev-vdW-DF2": "100 to 125 and 175 to 250 °C", "r²SCAN+rVV10": "125 to 250 °C", "optB88-vdW": "75 to 100 and 175 to 225 °C", "RPBE": "none", "agreement": "The functionals disagree on whether there is one.", "rev-vdW-DF2, if every adsorbate crowds every other": "200 °C", "rev-vdW-DF2, if a metal atom can join or leave the film with one halogen, as at a kink": "100 to 125 and 175 to 250 °C", "what the precursor's own deposition leaves of each window if its carbon can also become graphite with no barrier": {"rev-vdW-DF2": "100 to 125 and 175 °C", "r²SCAN+rVV10": "125 to 200 °C", "optB88-vdW": "75 to 100 °C"}, "caveat": "Within rev-vdW-DF2's window, a long dose of the precursor by itself favours solid C. It might go on decomposing on that solid, which the model can't show, so a real window may end far lower.", "solids_within_a_cycle": "At 200 °C rev-vdW-DF2 favours solid C after Rh(CH2CHCH2)(CO)2, by 1.19 eV an atom; and C after HI, by 0.74 eV an atom. The model keeps such atoms on top, for another dose to remove, so a real film may be less pure, or that solid.", "self-limited growth, without the window's other conditions": {"rev-vdW-DF2": "100 to 250 °C", "r²SCAN+rVV10": "125 to 250 °C", "optB88-vdW": "75 to 225 °C", "RPBE": "75 to 200 °C"}}}